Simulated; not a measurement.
{"material": "A free film of monoclinic (P2₁/c) HfO2 with (100) faces, 6 layers of cations thick, at its crystal's own lattice, with 1 × (HCl taken up) on each face of the cell", "series": ["A free film of monoclinic (P2₁/c) HfO2 with (100) faces, 6 layers of cations thick, at its crystal's own lattice, with both faces ended alike. What changes is the ending.", "A free film of HfO2 with faces that come from the fluorite cube's {100}, 6 layers of cations thick, at its crystal's own lattice, with 1 × (HCl taken up) on each face of the cell. What changes is the phase and its face.", "A free film of a compound in the phase monoclinic (P2₁/c) with (100) faces, 6 layers of cations thick, at its crystal's own lattice, with 1 × (HCl taken up) on each face of the cell. What changes is the compound.", "A free film of monoclinic (P2₁/c) HfO2 with (100) faces, 6 layers of cations thick, at its crystal's own lattice, with n × (HCl taken up) on each face of the cell. What changes is the number n."], "method": "Plane-wave PAW DFT in VASP 6.6.1, with static nuclei and a 600 eV cutoff, on a neutral periodic film of Hf12O24H2Cl2 with 14 Å of vacuum and a dipole correction. It was cut from the crystal's r²SCAN+rVV10 structure (indexed on a cell of 5.087, 5.183 and 5.249 Å at 90.0°, 99.3° and 90.0°), with a face of 5.183 × 5.249 Å at 90.0°. Energies are on a 2×2 k-mesh that is shifted off Γ. Levels are on a 2×2 one with Γ, which can miss a band's edge, and so are HSE06's energies, as differences from r²SCAN+rVV10's. One-shot HSE06 is HSE06's energy and levels on r²SCAN+rVV10's orbitals, without self-consistency. There is no vibrational energy, substrate or electrode. The learned potential PET-MAD, with an electrostatic term of ours, relaxed 894 arrangements of a face on 3 cuts of the crystal, with the inside held, and then 74 whole films. It also relaxed 2 starts made from the forms that like films take at another thickness or strain, in a smaller cell or in a like compound. With steps from PET-MAD, r²SCAN+rVV10 relaxed 5 structures, and this is the lowest that keeps the phase. The others ended +0.06, +0.10, +0.12 and +0.14 eV from it. No larger cell was searched, and no other phase unless this film or a like one fell into it. Every atom was free, with no symmetry. The other functionals' values are single points on that structure and on its crystal's. By our own marks, a film keeps its phase if at most a twentieth of its middle layers' bonds break, as few are new, and as vectors they lie within 0.42 Å of the crystal's on average. A bond that moves by over 1.2 Å counts as broken.", "known_errors": ["We have no measured energy for this sort of ending.", "The crystals' ionisation energies in HSE06, one-shot or self-consistent, against 9 from photoemission on oxides and GaN: 7% off on average (our mark is 10%), and 3 are too large in size; the changes between them are 71% off (mark 50%), and 24 of 27 go the right way. This missed our marks.", "A search with twice the effort, from another seed, found a lower form, by over 0.02 J/m², in 3 of 34 films with an ending or moved ions that keep their phase. The largest gain was 0.09 J/m², or 8% of their mean surface energy.", "The records give the forms so found, but a film with no such start may have missed as much.", "With hydrogen on the faces, the levels depend on which of several nearly tied arrangements is lowest. In 33 of our first 94 watered films with several forms, those within 0.1 eV of each other differed by over 0.5 eV in the vacuum's step, and by up to 1.9 eV, or 30% of an ionisation energy.", "In PBEsol, Quantum ESPRESSO's energies for each area differ from VASP's by 1.1% on average, in 82 of our bare films.", "On average over the 348 of our bare HfO2 films that had both, one-shot HSE06 differs from self-consistent HSE06 by 0.3% in the energy for each area, +0.05 eV (+0.6%) in the ionisation energy and +0.13 eV (+2.5%) in the gap.", "Another code, our DFT code, with its own PAW files, puts the polar, antipolar and tetragonal crystals' r²SCAN+rVV10 energies over the monoclinic's within 2.1 meV per cation of VASP's, and within 3.5%."], "doubts": ["It was cut through a plane of cations, which left at least one face grooved or stepped, with its outer plane only partly filled. Its layers here are equal groups of cations in order of their heights as cut, and one may span two planes."], "thickness_at_the_crystal's_density_nm": 1.51, "r²SCAN+rVV10_phase": "Of the 53 bonds that its middle has as cut, it has broken 0, and it has made 0 new. As vectors they lie 0.03 Å from the crystal's. The coordination there is 6.8. So it keeps its phase.", "energies": {"about": "The film's energy over that of its crystal and the gases, for the area of its two faces, so it's their mean. The cell takes up 2 HCl, as free molecules at 0 K.", "surface_energy_J_per_m2": {"r²SCAN+rVV10": 0.873, "r²SCAN": 0.702, "PBEsol": 0.65, "LDA": 0.73, "one-shot HSE06": 0.593, "HSE06": 0.586, "spread_as_percent_of_the_main_value": 33}, "the_compound's_usual_phase": "monoclinic (P2₁/c)", "the_film's_energy_over_that_phase's_crystal_and_the_gases_meV_per_cation": {"r²SCAN+rVV10": 247.1, "r²SCAN": 198.7, "PBEsol": 184.0, "LDA": 206.5, "one-shot HSE06": 167.9, "HSE06": 165.9}, "coverage": "3.68 × (HCl taken up) per nm²", "energy_of_the_change_from_the_bare_film_eV": {"for": "each (HCl taken up)", "r²SCAN+rVV10": -2.256, "r²SCAN": -2.144, "PBEsol": -1.978, "LDA": -2.216, "one-shot HSE06": -2.092, "HSE06": -2.098, "methods_agree_on_the_sign": "yes"}}, "r²SCAN+rVV10_stress": {"about": "The film's stress beyond its crystal's, as the mean of its two faces. It's positive where a face would shrink, and x is along the cell's first axis.", "surface_stress_N_per_m": {"xx": -0.46, "yy": -1.42, "xy": -0.6}}, "levels_eV": {"the_top's_vacuum_over_the_bottom's": {"r²SCAN+rVV10": 1.2, "r²SCAN": 1.2, "PBEsol": 1.09, "LDA": 1.09, "HSE06": 1.27}, "about_the_edges": "Against the vacuum beside each face. The film's own edges are its last filled and first empty levels, wherever in the film they lie. The crystal's edges are those of the bulk, placed by the mean potential at the middle layers' cations, so they leave out surface states and confinement.", "the_film's_own_edges": {"r²SCAN+rVV10": {"top": {"ionisation_energy": 8.6, "electron_affinity": 4.08}, "bottom": {"ionisation_energy": 7.4, "electron_affinity": 2.88}, "gap": 4.52}, "one-shot HSE06": {"top": {"ionisation_energy": 9.37, "electron_affinity": 3.61}, "bottom": {"ionisation_energy": 8.17, "electron_affinity": 2.41}, "gap": 5.76}, "HSE06": {"top": {"ionisation_energy": 9.38, "electron_affinity": 3.75}, "bottom": {"ionisation_energy": 8.12, "electron_affinity": 2.48}, "gap": 5.64}}, "the_crystal's_edges": {"r²SCAN+rVV10": {"top": {"ionisation_energy": 8.74, "electron_affinity": 4.19}, "bottom": {"ionisation_energy": 7.54, "electron_affinity": 2.99}, "gap": 4.55}, "one-shot HSE06": {"top": {"ionisation_energy": 9.48, "electron_affinity": 3.72}, "bottom": {"ionisation_energy": 8.28, "electron_affinity": 2.53}, "gap": 5.76}, "HSE06": {"top": {"ionisation_energy": 9.51, "electron_affinity": 3.86}, "bottom": {"ionisation_energy": 8.25, "electron_affinity": 2.59}, "gap": 5.66}}, "change_in_the_crystal's_ionisation_energy_from_the_bare_film_as_the_faces'_mean": {"r²SCAN+rVV10": 0.2, "one-shot HSE06": 0.21, "HSE06": 0.2, "methods_agree_on_the_sign": "yes"}}, "r²SCAN+rVV10_structure": {"about": "Coordinations are Hoppe's effective ones, with their weighted bond lengths. An anion's charge is Bader's, with its hydrogens'. A face's anions are those down to 1.2 Å under its outer layer of cations.", "space_group_within_0.05_A": "P1", "its_cut_leaves_two_like_faces": false, "the_crystal": {"coordination": 6.8, "bond_A": 2.125, "bader_charge_e": 2.65, "anions": ["4 O on 3 cations at 2.08 Å, -1.30 e", "4 O on 4 cations at 2.19 Å, -1.35 e"]}, "layers_of_cations_from_the_top": {"coordination": [5.6, 6.8, 6.8, 6.8, 6.8, 5.6], "bond_A": [2.112, 2.127, 2.126, 2.123, 2.128, 2.104], "bader_charge_e": [2.58, 2.65, 2.65, 2.65, 2.66, 2.57]}, "each_face's_anions_and_any_foreign_ones_inside": {"top": ["1 Cl on 1 cation at 2.33 Å, -0.63 e", "1 O on 2 cations at 1.95 Å, -1.22 e", "2 O on 3 cations at 2.07 Å, -1.29 e", "1 OH on 2 cations at 2.13 Å, -0.65 e"], "bottom": ["1 Cl on 1 cation at 2.35 Å, -0.66 e", "3 O on 3 cations at 2.09 Å, -1.28 e", "1 OH on 3 cations at 2.26 Å, -0.68 e"]}, "cell_A": [[5.183, 0.0, 0.0], [0.0, 5.249, 0.0], [0.0, 0.0, 32.8]], "fractional_positions": {"Cl": "0.9231 0.2208 0.7859; 0.3012 0.0678 0.2141", "Hf": "0.0084 0.2853 0.7169; 0.5441 0.2106 0.6497; 0.9664 0.7182 0.6470; 0.0451 0.2039 0.5793; 0.4640 0.7027 0.5791; 0.5444 0.3750 0.4944; 0.9632 0.8753 0.4944; 0.0436 0.3613 0.4264; 0.4646 0.8599 0.4255; 0.9670 0.0390 0.3418; 0.5355 0.5236 0.3410; 0.4497 0.0361 0.2817", "H": "0.3541 0.6709 0.7063; 0.8640 0.6568 0.2799", "O": "0.1712 0.6413 0.7028; 0.3369 0.1560 0.6993; 0.7349 0.4975 0.6833; 0.8364 0.0243 0.6805; 0.2529 0.4679 0.6223; 0.2610 0.9657 0.6210; 0.7440 0.9520 0.6058; 0.7655 0.4569 0.6054; 0.3447 0.3651 0.5482; 0.1607 0.8643 0.5481; 0.8455 0.2149 0.5255; 0.6612 0.7151 0.5253; 0.2630 0.1282 0.4685; 0.2459 0.6294 0.4681; 0.7620 0.6080 0.4521; 0.7448 0.1070 0.4520; 0.1611 0.0212 0.3955; 0.3450 0.5189 0.3951; 0.8411 0.3699 0.3733; 0.6594 0.8672 0.3706; 0.2539 0.2796 0.3159; 0.2513 0.7914 0.3155; 0.7320 0.2565 0.3011; 0.7480 0.7624 0.2956"}}, "notes_on_the_results": {"doubts": ["It lies on another cut of the crystal than the one that breaks the fewest bonds, on which it ended higher or left its phase. Like films may lie on either cut, and a difference between them can be mainly due to that.", "The bare film that its change counts from lies on another cut of the crystal, so that change includes rearranging the film from one cut to the other."]}, "run_times": ["a crystal's r²SCAN+rVV10 relaxation in VASP, with steps from PET-MAD (12 atoms): 473 s on 16 vCPUs (AMD EPYC).", "a search of the faces with the learned potential PET-MAD, 8 runs (36 to 40 atoms): 112 to 415 s each on 16 vCPUs (AMD EPYC, Intel Xeon).", "a film's r²SCAN+rVV10 relaxation in VASP, with steps from PET-MAD, 8 runs (36 to 40 atoms): 467 to 1,000 s each on 16 vCPUs (AMD EPYC, Intel Xeon).", "relaxations with the learned potential PET-MAD, 7 runs (36 to 40 atoms): 15 to 41 s each on 8 vCPUs (AMD EPYC, Intel Xeon).", "a film's single points in VASP, in r²SCAN+rVV10, r²SCAN, PBEsol and the LDA, with Bader's charges by critic2, 2 runs (36 to 40 atoms): 401 to 714 s each on 16 vCPUs (AMD EPYC, Intel Xeon).", "a film's one-shot HSE06 single point in VASP, after one in r²SCAN+rVV10, 2 runs (36 to 40 atoms): 400 to 478 s each on 16 vCPUs (AMD EPYC).", "a film's HSE06 single point in VASP, after one in r²SCAN+rVV10, 2 runs (36 to 40 atoms): 1,178 to 2,424 s each on 32 vCPUs (AMD EPYC, Intel Xeon).", "a crystal's single points in VASP, in r²SCAN+rVV10, r²SCAN, PBEsol and the LDA, with Bader's charges by critic2 (12 atoms): 158 s on 8 vCPUs (AMD EPYC).", "a crystal's one-shot HSE06 single point in VASP, after one in r²SCAN+rVV10, 2 runs (12 atoms): 101 to 135 s each on 8 vCPUs (AMD EPYC).", "a crystal's HSE06 single point in VASP, after one in r²SCAN+rVV10 (12 atoms): 631 s on 16 vCPUs (AMD EPYC).", "a crystal's single points in VASP, in r²SCAN+rVV10, r²SCAN, PBEsol and the LDA, with Bader's charges by critic2 (12 atoms): 176 s on 16 vCPUs (AMD EPYC).", "a crystal's HSE06 single point in VASP, after one in r²SCAN+rVV10 (12 atoms): 583 s on 32 vCPUs (AMD EPYC).", "a molecule's r²SCAN+rVV10 relaxation in VASP, and its single points in the other functionals (2 atoms): 239 s on 16 vCPUs (AMD EPYC)."]}